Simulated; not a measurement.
{"film": "organosilicate glass (SiCOH) with one methyl group to each Si", "guest": "Ti", "charge": "0", "method": "Plane-wave PAW DFT in our DFT code, at Γ, in fixed periodic cells with one added atom of the guest. Many starts were proposed by a learned potential, and r²SCAN found every structure here, with a cutoff of 330 eV, coarse grids and a held total spin. Energies are single points at those structures, with a free spin and the program's search for lower electronic states, in r²SCAN, r²SCAN+rVV10 and PBEsol at 570 eV, and in HSE06 and DD-PBE0 at 510 eV. (The cutoffs are smooth, and the program's warnings quote their upper ends, 10% higher.) Another method may prefer another site, spin or path than r²SCAN's. DD-PBE0 is PBE0 with 1/ε∞ of exact exchange, here 0.47. A full shell with a wide gap was tested for a magnetic state only in r²SCAN. There is no spin–orbit coupling, and no thermal or zero-point term. A cell's highest filled and lowest empty Kohn–Sham levels are given where they lie at the guest, shifted for its images, which can put them outside the gap.", "cells": "The film is modelled by 5 periodic cells, with no surface, which were chosen from 12 for a low energy and a wide gap. Each was built from chosen groups, with no dangling bond, by Wooten, Winer and Weaire's bond switching on our own rough springs, at a chosen 1.3 g/cm³, so its chemistry is assumed, and a deposited film has more defects. The learned potential PET-MAD-S 1.6 then relaxed each, with or without a brief anneal, and kept whichever of 70 or more local disturbances lowered it, and r²SCAN+rVV10 relaxed it to zero stress. This record uses 3 of them.", "check_against_measurements": "This film and charge haven't been checked. In the method's main check, which it missed, singly charged ions' barriers in SiO₂ and As₂Se₃ were about a quarter too low. Six looser comparisons were from 56% too low to 31% too high, and four disputed or doubtful measurements were missed by factors of 2 to 9.", "known_errors": "Cells' barriers scatter by a median 21% of their mean. A missed chain leaves a barrier too high, and a missed site too low. Searched twice as hard from another seed, 11 barriers under 2.8 eV moved by a mean of 7% (37% at worst). Higher ones are usually too high: 11 moved by a mean of 12% (39% at worst), mostly downwards. The RPA, at r²SCAN's structures, differed from 113 full shells' barriers by a mean of 4%, and VASP's r²SCAN from 14 barriers by 1%. In cells four times as large, 9 barriers at charge +1 moved by a mean of 1.4%, and 3 other saddles weren't found again. Real films have rarer and deeper traps, and other defects, than a few small cells do.", "film_alone": {"atoms_in_a_cell": {"Si": 22, "C": 22, "O": 33, "H": 66}, "density_g_per_cm3": 1.5, "r²SCAN_permittivity_at_Γ_as_a_median_of_three_cells": {"static": 3.07, "optical": 2.14}, "gap_at_Γ_eV": {"r²SCAN": 6.06, "r²SCAN+rVV10": 5.91, "PBEsol": 5.47, "HSE06": 6.88, "DD-PBE0": 9.55}}, "definitions": "A cell's barrier is the highest top on the lowest chain of hops found that takes the guest from its lowest site to a site at least 10 Å away, and counts from the lowest site. The search, in r²SCAN, pulled the guest from the low sites in many directions, ran elastic bands between some of them, converged the saddles that mattered, and relaxed to both sides of each. The other methods were run only at the first site and r²SCAN's one or two highest tops, so they can miss their own highest. It's that atom's own barrier, with no field and no other defect. The charge is the whole cell's, and the barrier has no correction for its images. The film's strain energy is that of its atoms as they stand, with the guest taken away, over the untouched film. Its lasting change compares the last site with the first, each emptied and relaxed. Two of the film's atoms count as bonded up to 0.33 Å over their covalent radii's sum, unless both are Si, Ge, B or P and they share two or more N, O or C neighbours. A bond is listed as broken or made only if their distance also changes by over 0.5 Å, and a metal's contacts with metals, Si or Ge aren't listed.", "this_charge's_mean_energy_over_the_stablest_at_mid-gap_eV": {"r²SCAN": 0.11, "HSE06": 0.54}, "mean_barrier_eV": {"r²SCAN": 4.12, "r²SCAN+rVV10": 4.08, "PBEsol": 3.84, "HSE06": 4.18, "DD-PBE0": 4.29}, "methods_spread_percent_of_r²SCAN's": 11, "methods_agree_on_the_cells'_order": true, "rates": {"about": "log₁₀ of the rate a second of such a move, from each method's mean barrier, with an assumed prefactor of 10¹³ a second, no field, and the film and the charge unchanged. An error of 0.2 eV is 1.5 powers of ten at 400 °C.", "100 °C": {"r²SCAN": -42.6, "r²SCAN+rVV10": -42.1, "PBEsol": -38.9, "HSE06": -43.5, "DD-PBE0": -44.9, "r²SCAN's_slowest_and_fastest_cells": [-51.0, -32.7]}, "400 °C": {"r²SCAN": -17.8, "r²SCAN+rVV10": -17.5, "PBEsol": -15.7, "HSE06": -18.3, "DD-PBE0": -19.1, "r²SCAN's_slowest_and_fastest_cells": [-22.5, -12.4]}}, "by_cell": {"cell 1": {"search": "369 pulls (145 of them drawing together atoms of the film that had lost a bond) and 11 bands met 351 sites and 9 converged saddles, in 31,573 force calls, of which the last 8,891 gained little or nothing.", "barrier_eV": {"r²SCAN": 4.22, "r²SCAN+rVV10": 4.2, "PBEsol": 4.05, "HSE06": 4.16, "DD-PBE0": 4.23}, "r²SCAN": {"lowest_site": {"film's_bonds_changed": {"broken": {"Si–O": 3, "C–H": 2}, "made": {"Si–H": 2, "Si–C": 1}}, "neighbours_Å": "O 1.80, O 1.80, O 1.82, C 2.09", "guest's_Bader_charge_e": 2.22, "cell's_moment_μB": 0, "highest_filled_level": {"over_the_film's_valence_edge_eV": 0.33, "share_on_the_guest": 0.18}, "lowest_empty_level": {"over_the_film's_valence_edge_eV": 4.48, "share_on_the_guest": 0.76}, "film's_strain_energy_eV": 15.95, "atoms_within_3.6_Å_of_the_guest_xyz": "O 0.49 -1.73 -0.07; O 1.47 1.04 -0.08; O -1.28 0.43 1.21; C -0.91 0.26 -1.87; H -1.26 -0.74 -2.14; H -1.75 0.94 -1.75; H 0.73 -0.64 2.70; H 1.57 0.91 2.52; Si 0.38 0.92 -2.98; H 1.65 0.20 -2.79; Si 1.07 -2.89 -1.06; C 1.66 -0.11 2.92; Si 2.50 2.31 -0.15; H -1.56 3.03 -0.27; Si -2.38 0.95 2.30; H 2.47 -0.60 2.39; H -3.40 -0.64 -0.65"}, "highest_top": {"distance_from_the_lowest_site_Å": 6.2, "film's_bonds_changed_since_then": {"broken": {"Si–H": 2, "Si–C": 1, "C–H": 2}, "made": {"Si–O": 3, "Si–C": 1, "C–H": 2}}, "neighbours_Å": "H 1.71, H 1.73, O 1.98, C 2.03", "guest's_Bader_charge_e": 1.95, "cell's_moment_μB": 0, "lowest_empty_level": {"over_the_film's_valence_edge_eV": 3.06, "share_on_the_guest": 0.77}, "film's_strain_energy_eV": 13.46, "atoms_within_3.6_Å_of_the_guest_xyz": "H 0.71 -0.13 -1.55; H 0.09 1.71 0.28; O 0.83 -1.43 1.09; C -2.00 -0.16 -0.30; H -2.20 0.89 0.01; H -2.06 -0.21 -1.40; Si 0.87 -0.73 2.66; O -0.70 -0.24 2.80; O 1.68 0.64 2.36; H 3.05 0.56 -0.39; H 1.48 -2.49 -1.73; Si -3.16 -1.35 0.52; O -0.25 -3.54 -0.05; Si 1.22 -3.28 0.65"}, "hops": [{"top_eV": 3.64, "neighbours_at_the_top_Å": "O 1.76, O 1.77, H 1.99, C 2.07", "next_site_eV": 0.36, "neighbours_there_Å": "O 1.80, O 1.81, C 2.07, C 2.07", "guest_moves_Å": 1.7, "film's_largest_move_Å": 3.5, "lesser_sites_passed": 1}, {"top_eV": 3.99, "neighbours_at_the_top_Å": "O 1.80, O 1.82, C 2.04, C 2.07", "next_site_eV": 0.81, "neighbours_there_Å": "O 1.80, O 1.80, C 2.05, Si 2.68", "guest_moves_Å": 0.4, "film's_largest_move_Å": 4.3}, {"top_eV": 3.72, "top_is": "the highest point of a pull or a band, as no saddle converged", "neighbours_at_the_top_Å": "O 1.84, H 2.07, O 2.08, C 2.13, H 2.22", "next_site_eV": 0.99, "neighbours_there_Å": "H 1.72, O 1.79, C 2.10, O 2.49, Si 2.59", "guest_moves_Å": 3.1, "film's_largest_move_Å": 4.3, "lesser_sites_passed": 3}, {"top_eV": 3.77, "top_is": "the highest point of a pull or a band, as no saddle converged", "neighbours_at_the_top_Å": "H 1.78, O 1.81, O 2.17, Si 2.34, C 2.42", "next_site_eV": 1.03, "neighbours_there_Å": "H 1.72, O 1.79, C 2.09, O 2.55, Si 2.59", "guest_moves_Å": 0.1, "film's_largest_move_Å": 2.2, "lesser_sites_passed": 2}, {"top_eV": 4.22, "top_is": "the highest point of a pull or a band, as no saddle converged", "neighbours_at_the_top_Å": "H 1.71, H 1.73, O 1.98, C 2.03", "next_site_eV": 0.68, "neighbours_there_Å": "H 1.73, O 1.78, O 1.78, Si 2.65", "guest_moves_Å": 3.5, "film's_largest_move_Å": 5.6, "lesser_sites_passed": 4}, {"top_eV": 3.85, "top_is": "the highest point of a pull or a band, as no saddle converged", "neighbours_at_the_top_Å": "H 1.70, H 1.71, O 1.80, O 2.17, O 2.48", "next_site_eV": 1.43, "neighbours_there_Å": "H 1.71, H 1.72, O 1.79, C 2.09, O 2.33", "guest_moves_Å": 5.9, "film's_largest_move_Å": 6.2, "lesser_sites_passed": 5}], "film's_bonds_changed_at_the_end": {"broken": {"Si–H": 2, "Si–O": 2, "Si–C": 1, "C–H": 3}, "made": {"Si–O": 4, "Si–C": 1, "C–H": 3}}, "lasting_change_in_the_film_eV": -5.97}}, "cell 2": {"search": "8 paths that a learned potential proposed, 166 pulls (16 of them drawing together atoms of the film that had lost a bond) and 8 bands met 202 sites and 24 converged saddles, in 14,486 force calls, of which the last 8,465 gained little or nothing.", "barrier_eV": {"r²SCAN": 3.39, "r²SCAN+rVV10": 3.35, "PBEsol": 3.16, "HSE06": 3.47, "DD-PBE0": 3.56}, "r²SCAN": {"lowest_site": {"film's_bonds_changed": {"broken": {"C–H": 1}}, "neighbours_Å": "H 1.80, O 2.21, C 2.24, O 2.40, O 2.56", "guest's_Bader_charge_e": 1.38, "cell's_moment_μB": 2.0, "guest's_Hirshfeld_moment_μB": 1.76, "highest_filled_level": {"over_the_film's_valence_edge_eV": 4.37, "share_on_the_guest": 0.79}, "lowest_empty_level": {"over_the_film's_valence_edge_eV": 5.94, "share_on_the_guest": 0.7}, "film's_strain_energy_eV": 5.31, "atoms_within_3.6_Å_of_the_guest_xyz": "H 1.47 -0.68 0.79; O -1.44 -0.54 1.60; C 0.38 0.99 -1.97; O -0.94 2.21 0.04; O -0.83 -2.42 0.04; H 1.47 1.02 -2.00; H -2.22 -0.56 -1.74; H 0.00 0.53 -2.88; H -2.80 0.74 -0.69; Si -0.33 2.56 -1.49; Si -1.90 -2.09 1.24; H 0.97 0.73 3.01; Si -1.47 0.43 2.97; C -3.11 -0.07 -1.35; H 2.12 -1.03 -2.59"}, "highest_top": {"distance_from_the_lowest_site_Å": 4.4, "film's_bonds_changed_since_then": "none", "neighbours_Å": "H 1.75, H 2.03, H 2.09, O 2.26, O 2.51, O 2.81", "guest's_Bader_charge_e": 1.39, "cell's_moment_μB": 2.0, "guest's_Hirshfeld_moment_μB": 1.76, "lowest_empty_level": {"over_the_film's_valence_edge_eV": 4.59, "share_on_the_guest": 0.72}, "film's_strain_energy_eV": 6.42, "atoms_within_3.6_Å_of_the_guest_xyz": "H -1.12 -1.23 0.54; H 1.09 0.22 1.70; H -0.61 1.02 1.72; O -0.18 1.91 -1.20; C 0.13 0.39 2.24; O -1.95 0.18 -1.57; H 2.33 1.12 -0.49; H 0.68 -2.31 1.16; H -0.26 -0.56 2.60; Si -0.85 0.99 -2.43; O 0.39 0.01 -2.78; H 2.90 0.97 1.21; H -2.81 0.50 1.64; O 0.07 3.25 0.97; C 3.20 1.12 0.18; C 1.69 -2.58 1.49; H 2.07 -1.80 2.15; Si -0.46 3.42 -0.54"}, "hops": [{"top_eV": 0.86, "neighbours_at_the_top_Å": "H 1.78, C 2.19, H 2.36, O 2.84", "next_site_eV": 0.22, "neighbours_there_Å": "H 1.78, C 2.24, O 2.25, O 2.27, O 2.56", "guest_moves_Å": 3.2, "film's_largest_move_Å": 3.6, "lesser_sites_passed": 1}, {"top_eV": 1.05, "neighbours_at_the_top_Å": "H 1.76, H 2.25, C 2.26, O 2.30", "next_site_eV": 0.82, "neighbours_there_Å": "H 1.79, H 2.15, C 2.28, O 2.35, O 2.37, H 2.37, Si 2.58", "guest_moves_Å": 1.7, "film's_largest_move_Å": 1.0, "lesser_sites_passed": 1}, {"top_eV": 3.39, "top_is": "the highest point of a pull or a band, as no saddle converged", "neighbours_at_the_top_Å": "H 1.75, H 2.03, H 2.09, O 2.26, O 2.51, O 2.81", "next_site_eV": 1.84, "neighbours_there_Å": "H 1.76, O 2.17, O 2.21, O 2.22, O 2.30", "guest_moves_Å": 3.2, "film's_largest_move_Å": 1.2, "lesser_sites_passed": 3}, {"top_eV": 2.35, "top_is": "the highest point of a pull or a band, as no saddle converged", "neighbours_at_the_top_Å": "H 1.76, O 2.25, O 2.28, O 2.30, H 2.38, H 2.40", "next_site_eV": 0.19, "neighbours_there_Å": "H 1.82, O 1.95, O 2.25, O 2.29, O 2.38", "guest_moves_Å": 1.8, "film's_largest_move_Å": 2.9, "lesser_sites_passed": 1}, {"top_eV": 0.97, "neighbours_at_the_top_Å": "H 1.87, O 1.91, H 2.13, O 2.15, H 2.29, H 2.31", "next_site_eV": 0.55, "neighbours_there_Å": "O 1.91, O 2.00, H 2.12, H 2.21, H 2.24, H 2.30", "guest_moves_Å": 1.4, "film's_largest_move_Å": 2.5}, {"top_eV": 2.99, "top_is": "the highest point of a pull or a band, as no saddle converged", "neighbours_at_the_top_Å": "O 1.90, H 2.13, O 2.21, O 2.22, H 2.34, H 2.50", "next_site_eV": 2.05, "neighbours_there_Å": "O 1.94, H 2.15, H 2.15, O 2.22, H 2.35, O 2.42, H 2.48", "guest_moves_Å": 3.5, "film's_largest_move_Å": 2.5, "lesser_sites_passed": 1}], "film's_bonds_changed_at_the_end": {"broken": {"Si–O": 2}, "made": {"Si–H": 1, "Si–C": 1, "Si–O": 1}}, "lasting_change_in_the_film_eV": 4.12}}, "cell 3": {"search": "415 pulls (172 of them drawing together atoms of the film that had lost a bond) and 11 bands met 386 sites and 6 converged saddles, in 32,096 force calls, of which the last 4,990 gained little or nothing.", "barrier_eV": {"r²SCAN+rVV10": 4.68, "PBEsol": 4.3, "HSE06": 4.9, "DD-PBE0": 5.09}, "r²SCAN": {"lowest_site": {"film's_bonds_changed": {"broken": {"Si–O": 3, "C–H": 1}, "made": {"Si–C": 1, "Si–H": 1}}, "neighbours_Å": "O 1.78, O 1.80, O 1.82, Si 2.61", "guest's_Bader_charge_e": 2.02, "cell's_moment_μB": 0, "highest_filled_level": {"over_the_film's_valence_edge_eV": 1.62, "share_on_the_guest": 0.35}, "lowest_empty_level": {"over_the_film's_valence_edge_eV": 4.46, "share_on_the_guest": 0.77}, "film's_strain_energy_eV": 14.0, "atoms_within_3.6_Å_of_the_guest_xyz": "O -0.05 -1.59 0.81; O 1.19 1.18 0.65; O -1.73 0.49 -0.27; Si 1.42 -0.30 -2.17; Si -3.05 -0.03 0.56; Si 0.54 -3.09 0.62; H 2.81 -0.34 -1.64; H 1.39 2.19 -2.12; O -2.63 -0.09 2.13; C 1.12 1.44 -2.86; H -1.70 -1.91 -2.24; Si 2.39 2.17 1.13; H 0.07 1.59 -3.11; O 1.90 -2.97 -0.25"}, "highest_top": {"distance_from_the_lowest_site_Å": 6.2, "film's_bonds_changed_since_then": {"broken": {"Si–H": 1, "Si–O": 3}, "made": {"Si–O": 4}}, "neighbours_Å": "H 1.71, O 1.85, O 1.88, Si 2.44, O 2.50", "guest's_Bader_charge_e": 1.82, "cell's_moment_μB": 0, "highest_filled_level": {"over_the_film's_valence_edge_eV": 2.15, "share_on_the_guest": 0.36}, "lowest_empty_level": {"over_the_film's_valence_edge_eV": 4.2, "share_on_the_guest": 0.74}, "film's_strain_energy_eV": 14.03, "atoms_within_3.6_Å_of_the_guest_xyz": "H -0.19 -0.14 -1.69; O -1.77 0.52 -0.05; O 1.75 0.50 -0.49; Si 0.63 1.88 1.42; O 1.25 0.34 2.13; H -0.91 -1.68 1.69; H 1.34 -2.25 0.90; H -1.53 -2.43 0.17; C -1.74 -2.24 1.22; Si -2.91 1.09 -1.07; H 0.74 -3.18 -0.51; H -2.63 -1.63 1.29; O 1.19 3.12 0.46; Si 3.22 1.16 -0.54; C 1.41 -3.20 0.35"}, "hops": [{"top_eV": 2.72, "top_is": "the highest point of a pull or a band, as no saddle converged", "neighbours_at_the_top_Å": "O 1.79, O 1.83, O 2.14", "next_site_eV": 0.1, "neighbours_there_Å": "O 1.79, O 1.81, O 1.81, Si 2.58", "guest_moves_Å": 0.2, "film's_largest_move_Å": 3.6}, {"top_eV": 2.93, "top_is": "the highest point of a pull or a band, as no saddle converged", "neighbours_at_the_top_Å": "H 1.73, O 1.82, O 2.07, Si 2.85", "next_site_eV": 1.68, "neighbours_there_Å": "H 1.70, O 1.79, O 1.84, H 2.50, Si 2.59", "guest_moves_Å": 2.3, "film's_largest_move_Å": 3.6, "lesser_sites_passed": 2}, {"top_eV": 4.6, "neighbours_at_the_top_Å": "H 1.72, O 1.96, H 2.10, O 2.21, Si 2.29, O 2.31, O 2.45", "next_site_eV": 1.6, "neighbours_there_Å": "H 1.72, O 1.78, O 1.81, Si 2.60", "guest_moves_Å": 2.0, "film's_largest_move_Å": 3.1}, {"top_eV": 3.5, "top_is": "the highest point of a pull or a band, as no saddle converged", "neighbours_at_the_top_Å": "H 1.74, O 1.84, H 2.31, O 2.45", "next_site_eV": 1.79, "neighbours_there_Å": "H 1.72, O 1.77, O 1.82, Si 2.60", "guest_moves_Å": 2.4, "film's_largest_move_Å": 4.3, "lesser_sites_passed": 4}, {"neighbours_at_the_top_Å": "H 1.71, O 1.85, O 1.88, Si 2.44, O 2.50", "next_site_eV": 1.13, "neighbours_there_Å": "H 1.71, O 1.79, O 1.80, O 2.19", "guest_moves_Å": 2.0, "film's_largest_move_Å": 2.3, "lesser_sites_passed": 3}, {"top_eV": 4.29, "top_is": "the highest point of a pull or a band, as no saddle converged", "neighbours_at_the_top_Å": "H 1.76, O 1.81, O 2.06, O 2.17, Si 2.31", "next_site_eV": 1.78, "neighbours_there_Å": "H 1.72, O 1.78, O 1.85, C 2.04, O 2.40", "guest_moves_Å": 2.8, "film's_largest_move_Å": 3.3, "lesser_sites_passed": 1}], "film's_bonds_changed_at_the_end": {"broken": {"Si–H": 1, "Si–O": 3, "C–H": 1}, "made": {"Si–O": 4, "Si–H": 1}}, "lasting_change_in_the_film_eV": -1.81}}}, "doubts": ["Some of these results are doubtful; see the notes after them."], "notes_on_the_results": {"doubts": ["The highest top in cell 1 is the highest point of a pull or a band, as no saddle converged, so it's rough.", "In cell 1 the single points put the barrier far from the search's own, so an electronic state probably differs.", "At the highest top in cell 2, in r²SCAN, r²SCAN+rVV10, PBEsol and HSE06, an electron lies in the film, away from the guest.", "The highest top in cell 2 is the highest point of a pull or a band, as no saddle converged, so it's rough.", "In cell 2 the guest leaves the film damaged, so a lower way probably exists, which may be a collective one."]}, "run_times": ["further relaxations at one charge, in r²SCAN at the searches' cutoff, in our DFT code, 3 runs (144 atoms): 190 to 216 s each on one H100.", "a stretch of the search for hops, in r²SCAN at the searches' cutoff, in our DFT code, 6 runs (144 atoms): 359 to 3,360 s each on one H100.", "searches for saddles and their ends with a learned potential, and not DFT, 6 runs (144 atoms): 501 to 796 s each on one shared H100.", "single points in r²SCAN, with the search for lower states, in our DFT code, 12 runs (143 to 144 atoms): 75 to 1,778 s each on 8 vCPUs (AMD EPYC 9755).", "single points in r²SCAN, then r²SCAN+rVV10, then PBEsol, with the search for lower states, in our DFT code, 7 runs (144 atoms): 160 to 524 s each on 8 vCPUs (AMD EPYC 9755).", "single points in HSE06, then DD-PBE0, with the search for lower states, in our DFT code, 7 runs (144 atoms): 28 to 59 s each on one H100.", "relaxations of the film with the guest taken out, in r²SCAN at the searches' cutoff, in our DFT code, 3 runs (143 atoms): 393 to 724 s each on 4 vCPUs (AMD EPYC 9755).", "saddles from proposed paths, in r²SCAN at the searches' cutoff, in our DFT code (144 atoms): 770 s on one H100.", "bands that could complete a lower chain, in r²SCAN at the searches' cutoff, in our DFT code (144 atoms): 141 s on one H100."]}